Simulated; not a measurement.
{"formula": "Na2Cr2US6", "space_group": "C2/m", "property": "phonon spectrum", "method": {"name": "harmonic phonons by finite displacements in r²SCAN", "program": "Our DFT code for the forces and phonopy 4.13 for the interpolation, with our own scripts for the force constants and sums", "known_error": "In our tests of r²SCAN, 11 of 136 crystals with a measured structure had an imaginary mode, and in 7 crystals whose lowest mode was at 20i to 73i cm⁻¹, VASP's lay within 9 cm⁻¹ of it."}, "notes": ["The force constants are from frozen waves at 6 distinct wavevectors, on a superlattice that is at least 12 Å across.", "The zone's boundary is listed only where a wave doubles the cell.", "The dispersion's lines are in the reciprocal axes of the conventional cell, and run from Γ up to the wave that doubles the primitive cell. A point with * is interpolated, which is least sure for the lowest branches, and can make a real mode imaginary. Without the LO–TO splitting, its longitudinal modes may be too low at ζ = 0, and any interpolated point is less sure.", "A negative frequency is an imaginary one.", "Wavevectors q are in the reciprocal axes of the conventional cell. After ≡ comes the shortest equivalent one.", "The vibrations are calculated without spin–orbit coupling, which can shift them with such heavy atoms.", "The remaining notes are on the crystal's structure and ground state.", "A partly filled 5f shell has several states in r²SCAN, and a calculation can end in one that is up to 0.1 eV per atom above the lowest, with another gap and another ranking of the magnetic orders.", "The ground state's moments on uranium are the spins alone, without the orbital moments that spin–orbit coupling brings. The real moments on uranium, and their order, may be quite different, or they may vanish.", "r²SCAN puts the filled 5f levels of uranium too high and the empty ones too low, so the real gap may be much wider than r²SCAN's.", "The ground state's two gaps alone don't show whether spin–orbit coupling has inverted the bands.", "r²SCAN can choose the wrong magnetic order, or give one to a crystal that really has none."], "caution": "Some of these results are doubtful; see the notes after them.", "values": {"has_imaginary_modes": true, "most_imaginary_frequency_cm-1": -77, "most_imaginary_at": "q = (1, 0, 0) ≡ (0, 1, 0)", "highest_frequency_cm-1": 349, "optical_frequencies_at_gamma_cm-1": [88, 105, 114, 127, 134, 136, 145, 157, 163, 175, 185, 202, 215, 218, 224, 234, 238, 258, 263, 264, 266, 270, 274, 279, 281, 283, 289, 299, 314, 334], "frequencies_at_zone_boundary_cm-1": {"q = (1, 0, 0) ≡ (0, 1, 0)": [-77, 58, 72, 78, 87, 122, 127, 140, 142, 153, 157, 160, 165, 171, 177, 206, 223, 228, 228, 232, 253, 259, 262, 268, 269, 271, 277, 293, 300, 303, 305, 318, 322], "q = (0, 0, 1/2)": [33, 38, 60, 98, 107, 107, 118, 132, 141, 146, 164, 169, 176, 193, 200, 213, 223, 224, 235, 236, 257, 262, 265, 267, 269, 275, 279, 282, 282, 289, 301, 311, 349], "q = (1, 0, 1/2) ≡ (0, 1, 1/2)": [47, 58, 74, 83, 103, 118, 134, 137, 142, 150, 156, 160, 160, 177, 187, 199, 225, 228, 232, 238, 252, 259, 260, 268, 269, 270, 273, 297, 297, 303, 305, 316, 318], "q = (1/2, 1/2, 0)": [51, 71, 83, 91, 114, 116, 121, 128, 150, 159, 161, 164, 175, 180, 192, 213, 223, 225, 234, 243, 252, 253, 262, 263, 266, 267, 274, 303, 303, 304, 308, 313, 319], "q = (1/2, 1/2, 1/2)": [55, 74, 84, 85, 113, 115, 122, 127, 147, 158, 159, 162, 173, 183, 199, 209, 221, 224, 233, 245, 251, 254, 262, 263, 266, 271, 272, 302, 303, 305, 310, 314, 314]}, "dispersion_cm-1": {"(ζ, 0, 0)": {"ζ = 0": [0, 0, 0, 88, 105, 114, 127, 134, 136, 145, 157, 163, 175, 185, 202, 215, 218, 224, 234, 238, 258, 263, 264, 266, 270, 274, 279, 281, 283, 289, 299, 314, 334], "ζ = 1/2*": [58, 68, 77, 97, 106, 121, 123, 125, 144, 148, 165, 172, 176, 185, 190, 210, 222, 230, 238, 241, 251, 255, 261, 263, 267, 269, 270, 293, 294, 305, 312, 314, 329], "ζ = 1": [-77, 58, 72, 78, 87, 122, 127, 140, 142, 153, 157, 160, 165, 171, 177, 206, 223, 228, 228, 232, 253, 259, 262, 268, 269, 271, 277, 293, 300, 303, 305, 318, 322]}, "(0, ζ, 0)": {"ζ = 0": [0, 0, 0, 88, 105, 114, 127, 134, 136, 145, 157, 163, 175, 185, 202, 215, 218, 224, 234, 238, 258, 263, 264, 266, 270, 274, 279, 281, 283, 289, 299, 314, 334], "ζ = 1/2*": [-30, 44, 69, 73, 96, 113, 119, 139, 139, 143, 157, 160, 179, 192, 193, 205, 219, 224, 225, 234, 259, 260, 262, 265, 270, 274, 277, 286, 295, 296, 308, 315, 323], "ζ = 1": [-77, 58, 72, 78, 87, 122, 127, 140, 142, 153, 157, 160, 165, 171, 177, 206, 223, 228, 228, 232, 253, 259, 262, 268, 269, 271, 277, 293, 300, 303, 305, 318, 322]}, "(0, 0, ζ)": {"ζ = 0": [0, 0, 0, 88, 105, 114, 127, 134, 136, 145, 157, 163, 175, 185, 202, 215, 218, 224, 234, 238, 258, 263, 264, 266, 270, 274, 279, 281, 283, 289, 299, 314, 334], "ζ = 1/4*": [23, 26, 45, 92, 105, 110, 122, 137, 139, 143, 161, 166, 176, 190, 201, 214, 220, 224, 235, 236, 257, 263, 264, 267, 270, 275, 278, 281, 283, 289, 300, 311, 343], "ζ = 1/2": [33, 38, 60, 98, 107, 107, 118, 132, 141, 146, 164, 169, 176, 193, 200, 213, 223, 224, 235, 236, 257, 262, 265, 267, 269, 275, 279, 282, 282, 289, 301, 311, 349]}}, "density_of_states": {"bin_width_cm-1": 20, "percent_of_modes": [0, 1, 3, 4, 4, 5, 7, 7, 7, 6, 5, 9, 6, 16, 7, 8, 3, 0], "percent_imaginary": 0.2}, "mean_frequency_cm-1": null, "zero_point_energy_meV_per_atom": null, "vibrational_entropy_J_per_K_mol_atoms": null, "isochoric_heat_capacity_J_per_K_mol_atoms": null}, "structure": {"cell": {"a": 6.244, "b": 11.103, "c": 7.03, "beta": 107.1}, "sites": [["Na", "4g", 0, 0.1622, 0], ["Cr", "4h", 0, 0.3333, 0.5], ["U", "2c", 0, 0, 0.5], ["S", "4i", 0.293, 0, 0.2905], ["S", "8j", 0.2447, 0.1822, 0.7064]], "relaxed_in": "r²SCAN", "starting_structure": "a calculated one from the Alexandria database"}, "ground_state": {"method": "r²SCAN", "program": "our DFT code", "energy_above_hull_meV_per_atom": 21, "magnetic_order": "ferromagnetic", "kind_of_order_is_decided_in_this_method": false}, "notes_on_the_results": {"notes": ["With so small a gap the electrons are smeared by 0.15 eV, as a metal's are, which can put some of them across it.", "The band gap in r²SCAN is too small for Born charges, so the LO–TO splitting is left out near Γ, and the top of each band of modes may be too low. So may the highest frequency, and any gap between the bands may be too wide or not be real.", "There are imaginary modes at 1 of the 6 wavevectors that were calculated. The lowest calculated mode is 77i cm⁻¹ at the zone-boundary point q = (1, 0, 0) ≡ (0, 1, 0). It has 47% of its kinetic energy on Cr and 46% on S. Cr moves furthest. So the crystal would distort at 0 K, unless zero-point motion prevents it. Heat can make such a structure stable, which harmonic phonons can't show.", "The sums over the modes don't count as values, since they need every mode to be real. With every imaginary mode, which is 0.2% of all, taken as a real one of the same size, the sums over the zone give a mean frequency of 204 cm⁻¹, a zero-point energy of 37.9 meV per atom, and at 298 K an entropy of 29.2 and a heat capacity of 22.8 J/(K·mol of atoms).", "The forces are those of its calculated ferromagnetic order at 0 K.", "The remaining notes are on the crystal's structure and ground state.", "The magnetic order is undecided, since the lowest states are too close to rank with confidence.", "The gap depends on the order: in r²SCAN and on the same k-points, another state, with opposed spins and no net moment, has a gap that is 0.07 eV wider."]}, "run_times": {"this_property": ["Our DFT code, r²SCAN single point, 91 runs (spin-polarised): from 91 s (11 atoms, 256 k-points) to 25 min (22 atoms, 128 k-points) on 16 vCPUs, summing to 16 h.", "phonopy, phonon spectrum and thermal properties from given force constants (11 atoms): 1 s on 4 vCPUs (AMD EPYC).", "phonopy, phonon density of states from given force constants (11 atoms): 1 s on 4 vCPUs (AMD EPYC).", "phonopy, phonon dispersion from given force constants (11 atoms): 1 s on 4 vCPUs (AMD EPYC).", "Together these used 262 vCPU-hours."]}}